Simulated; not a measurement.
{"formula": "La3Au3Bi4", "space_group": "I-43d", "property": "core-level shift in X-ray photoemission", "of": {"line": "La 3d", "reference": "fcc lanthanum, in space group 225"}, "method": {"name": "r²SCAN without spin–orbit coupling, with a core electron taken out of one atom in a supercell of 40 atoms, and the valence electrons relaxed (ΔSCF). Our own script subtracts the reference crystal's result", "program": "VASP 6.6.1, with our DFT code and pydefect 0.10.1 for a charged supercell's images", "known_error": "We have set no line of La against a measurement, and it may miss by more than other elements' did. In our tests on 31 lines of mostly covalent crystals with a gap and no oxygen or halogen, it missed the measured shifts by 0.3 eV on average, usually too high, and by about 0.9 in diamond, AlN and ZnS, while in ionic oxides most shifts were about 1 eV too high."}, "notes": ["The hole leaves the supercell charged. The screening part includes a correction of +0.07 eV for its periodic images, with the electrons' permittivity of 28.4 that our DFT code gives in r²SCAN.", "Counted from the valence band's top, as the known error's measurements of such crystals are too, a shift tells as much of that top as of the atom's charge. Counted from the Fermi level, as most spectra are, the line would lie higher by up to that top's real distance from the conduction band. The top is r²SCAN's, whose error differs between kinds of state, so a small shift between two crystals with unlike tops may be the functional's.", "A real line of La is often split, since a hole can change the filling of the f shell or couple to it, and this gives only one energy for it. The shell needn't screen the hole here as it does in the reference, which can itself shift the line by 1 eV or more. In our tests, a second code's shift was 0.7 eV lower than VASP's for La in LaN, and 1.2 for Ce in CeO₂.", "If the valence band's top is mainly of the p states of Bi, spin–orbit coupling would raise it, and the shift with it, by tenths of an eV.", "A positive shift is a higher binding energy than the reference's. The initial-state part is from the level's depth in the ground state, and the screening part is positive where the hole is screened less well than in the reference. Satellites, vibrations and surfaces are left out.", "The level's depth is from the crystal's own cell, and the screening part from two runs of the supercell with the same settings, with the hole and without. There the hole's atom is a species of its own, and the others may have softer PAW files.", "The reference was calculated at its structure as relaxed in r²SCAN.", "The remaining notes are on the crystal's structure and ground state.", "The ground state's band edges weren't searched for again with spin–orbit coupling, so its gap with that may be too wide. The ground state's two gaps alone don't show whether spin–orbit coupling has inverted the bands.", "Without spin–orbit coupling, the gap in r²SCAN+rVV10 of a compound of Pb, Bi or Po can be far wider than the real one, as it is in PbTe and Bi₂Te₃.", "With spin–orbit coupling a gap in r²SCAN+rVV10 is usually too narrow, unless the bands are inverted, so it needn't be nearer the real one than the gap without."], "values": {"binding_energy_shift_eV": 0.23, "initial_state_part_eV": -0.07, "screening_part_eV": 0.3, "counted_from": "the valence band's top", "reference_counted_from": "the Fermi level"}, "structure": {"cell": {"a": 10.334}, "sites": [["La", "12a", 0.375, 0, 0.25], ["Au", "12b", 0.875, 0, 0.25], ["Bi", "16c", 0.0874, 0.0874, 0.0874]], "relaxed_in": "r²SCAN+rVV10", "starting_structure": "a calculated one from the Materials Project"}, "ground_state": {"method": "r²SCAN+rVV10", "program": "our DFT code", "energy_above_hull_meV_per_atom": 0, "magnetic_order": "none"}, "notes_on_the_results": {"notes": ["Only the shift is given, since we have no measured line of the reference to set a scale."]}, "run_times": {"this_property": ["Our DFT code, r²SCAN DFPT permittivity and Born charges with their ground state (20 atoms, 4×4×4 k-mesh, 6×6×6 k-mesh for the density and further k-points of its own for the field's response): 3.4 min on 16 vCPUs (AMD EPYC).", "pydefect, image-charge correction: 3 s on 4 vCPUs (AMD EPYC).", "Its runs, timed or not, include those on its reference."]}}